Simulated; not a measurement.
{"formula": "Sr3Al3TaSi2O14", "space_group": "P321", "property": "surface energy and band edges", "of": {"face": "(1 1 -2 0)", "terminations": ["2 Sr, with 2 O at 0.26 Å beneath it as cut", "Al, with 2 O at 0.58 Å beneath it as cut"]}, "method": {"name": "r²SCAN on a slab, with HSE06 for the band edges that are marked so", "program": "dft", "known_error": "We haven't tested such a face's values against measurement."}, "notes": ["The surface stress is rough: in our test on one face of a metal, it went from 0.8 to 1.9 N/m with the mesh and the thickness.", "The cut breaks 11.2 Sr–O (2.52 to 2.91 Å) and 5.6 Al–O (1.76 to 1.78 Å) bonds per nm², for the two new faces together.", "The slab's two sides differ, so its energy and stress are their means, and any pair of numbers is in the order of the terminations.", "The slab is bare and stoichiometric. A learned potential (PET-OMat) chose its cut and starting positions, from which r²SCAN relaxed it, with its middle held. A reconstruction may have been missed.", "The values leave out spin–orbit coupling.", "The remaining notes are on the crystal's structure and ground state.", "In a wide-gap oxide of Ti, V, Nb, Ta, Mo or W, the gap in r²SCAN is typically 0 to 15% below the measured edge of absorption, by our tests."], "caution": "Some of these results are doubtful; see the notes after them.", "structure": {"cell": {"a": 8.234, "c": 5.006}, "sites": [["Sr", "3e", 0.4263, 0, 0], ["Al", "3f", 0.742, 0, 0.5], ["Ta", "1a", 0, 0, 0], ["Si", "2d", "1/3", "2/3", 0.4711], ["O", "2d", "1/3", "2/3", 0.79], ["O", "6g", 0.1032, 0.2231, 0.7638], ["O", "6g", 0.1651, 0.694, 0.3415]], "relaxed_in": "r²SCAN", "starting_structure": "a calculated one from the Materials Cloud three-dimensional crystals database, as copied in the data set Massive Atomic Diversity", "slab": {"atoms": 115, "thickness_A": 20.6, "surface_cell": {"a": 5.01, "b": 14.26, "gamma": 90.0}}}, "values": {"mean_surface_energy_J_per_m2": 1.58, "ionisation_energy_eV": null, "electron_affinity_eV": null, "mean_tensile_surface_stress_averaged_over_directions_N_per_m": -0.3, "outer_atoms_move_out_from_slab_middle_A": [{"Sr": -0.3}, {"Al": -0.45}]}, "ground_state": {"method": "r²SCAN", "program": "dft", "energy_above_hull_meV_per_atom": 0, "magnetic_order": "none"}, "notes_on_the_results": {"notes": ["Once relaxed, the slab seems to have an electric field inside, which tilts its levels from one face to the other. So its levels are unreliable, and aren't given as values.", "Relaxing forms new Al–O bonds of 1.84 Å in place of severed ones.", "The slab has no gap, because its faces have states of their own or charge passes between them. Moments or a larger reconstruction could open a gap and lower the energy."]}, "run_times": {"this_property": ["The learned potential PET-OMat, first guess at the structure, which DFT may not use (23 atoms): 9 s on 4 vCPUs (AMD EPYC).", "The learned potential PET-OMat, screening and relaxations of candidate slabs, 4 runs (at most 128 atoms): from 86 s (1 face) to 8.6 min (13 faces) on 16 vCPUs, summing to 16 min.", "r²SCAN relaxation in a fixed cell, 4 runs (cell with vacuum): from 38 s (46 atoms, 8 k-points, 8 steps) to 6.3 min (115 atoms, 24 k-points, 8 steps) on 16 vCPUs (AMD EPYC), summing to 10 min.", "r²SCAN single point, 15 runs: from 29 s (46 atoms, 12 k-points, cell with vacuum) to 9.0 min (138 atoms, 36 k-points, cell with vacuum) on 16 vCPUs (AMD EPYC), summing to 47 min.", "r²SCAN single point, 4 runs (23 atoms): from 17 s to 37 s (both of those: 48 k-points) on 4 vCPUs, summing to 2.0 min.", "HSE06 single point with band energies (23 atoms, 36 k-points, bands at 5 k-points): 34 s on 16 vCPUs (AMD EPYC).", "r²SCAN single point with band energies (23 atoms, 36 k-points, bands at 1 k-point): 24 s on 4 vCPUs (Intel Xeon).", "HSE06 single point (69 atoms, 8 k-points, cell with vacuum): 60 min on 16 vCPUs (AMD EPYC).", "Together these used 36 vCPU-hours.", "These runs were for 5 cuts of its faces together."]}}